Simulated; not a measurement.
{"formula": "La5Pb4", "space_group": "Pnma", "property": "Bader charges", "method": {"name": "r²SCAN, with Bader's analysis of the density", "program": "our DFT code", "known_error": "In our tests on over 100 crystals, our DFT code's and VASP's mean charges of an element differed by 0.01 e in the median, and by about 0.3 e at most, in perchlorates, where our DFT code's match a calculation with all the electrons."}, "notes": ["Sites are numbered by element in the order of the structure's list, and are given only where an element's atoms differ by 0.05 e or more.", "A Bader charge is not an oxidation state: in a salt it's usually smaller, and in an alloy it also counts how the atoms share the space.", "Our own script averages the atoms' charges, and gives any maximum of the density on a bond between two like atoms of a non-metal or metalloid to those atoms.", "Electrons between the atoms, as in an electride, count as an atom's unless the density has a maximum there.", "The values leave out spin–orbit coupling."], "caution": "The crystal's structure or ground state is in some doubt; see the notes after the results.", "structure": {"cell": {"a": 8.676, "b": 16.512, "c": 8.738}, "sites": [["La", "4c", 0.2282, 0.25, 0.0025], ["La", "8d", 0.0516, 0.1053, 0.6732], ["La", "8d", 0.102, 0.614, 0.8386], ["Pb", "4c", 0.0984, 0.25, 0.3778], ["Pb", "4c", 0.3545, 0.25, 0.6378], ["Pb", "8d", 0.2348, 0.0458, 0.0194]], "relaxed_in": "r²SCAN", "starting_structure": "a calculated one from the Materials Project"}, "values": {"mean_charges_e": {"La": 1.37, "Pb": -1.71}, "charges_of_unlike_sites_e": {"La1": 1.29, "La2": 1.4, "La3": 1.37, "Pb1": -1.59, "Pb2": -1.62, "Pb3": -1.81}, "mean_basin_volumes_Å3": {"La": 26.9, "Pb": 44.6}}, "ground_state": {"method": "r²SCAN", "program": "our DFT code", "energy_above_hull_meV_per_atom": 2, "magnetic_order": "ferromagnetic", "kind_of_order_is_decided_in_this_method": false}, "notes_on_the_results": {"notes": ["The remaining notes are on the crystal's structure and ground state.", "The magnetic order is undecided, since a rougher run with opposed spins, which are slight within the atomic spheres, ended near or below parallel spins and wasn't followed up. DFT often gives a metal weak moments that the real one lacks, so this one's may not be real."]}, "run_times": {"this_property": ["Our DFT code, r²SCAN single point with Bader charges (36 atoms, 72 k-points, spin-polarised): 9.5 min on 16 vCPUs (Intel Xeon)."]}}